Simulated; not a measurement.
{"material": "ZnSe₀.₈₁₂₅Te₀.₁₈₇₅/In₀.₀₆₂₅Al₀.₄₃₇₅Ga₀.₅P₀.₇₅Sb₀.₂₅ on Ge(110)", "family": "junctions between semiconductors of different families", "design": {"substrate": "Ge", "face": "110", "first": "ZnSe0.8125Te0.1875", "second": "In0.0625Al0.4375Ga0.5P0.75Sb0.25"}, "junction": "ZnSe₀.₈₁₂₅Te₀.₁₈₇₅/In₀.₀₆₂₅Al₀.₄₃₇₅Ga₀.₅P₀.₇₅Sb₀.₂₅ on Ge(110)", "substrate": "Ge", "face": "110", "method": "VASP 6.6.1, with our DFT code for an unfolding. Each layer is strained to the substrate's lattice and relaxed in r²SCAN+rVV10. Its band edges are HSE06's, plus the shift that spin–orbit coupling gives the valence edge in r²SCAN. A superlattice of the two, relaxed in r²SCAN, lines them up. An alloy's conduction edge is the centre of its lowest unfolded valley. In the second layer, high levels have a lower weight in that centre, which falls to nothing between 1.2 and 1.6 eV above the mean energy of the lower half of the valley's weight. In both layers, the small cell gives only each valley's mean over its equivalent points, which is split as the same strain splits it in the parent crystals, by their HSE06 runs. A parent with no gap, or with no run under this sign of strain, takes a similar crystal's splitting. An alloy's valence edge comes from the centre of its cell's three top levels, split again by the standard three-band formula, with its parents' calculated splitting under this strain and the cell's own strength of spin–orbit coupling. In the second layer, our DFT code unfolded the small cell's top levels in HSE06, to see which belong to Γ. In the second layer, the highest three do.", "check_against_measurements": {"summary": "Against 14 measured junctions between families, the barrier for holes missed by 0.38 eV on average and by up to 0.75. Ten have germanium or its tin alloy as one side, six of them from one laboratory, and all ten steps came out too large in size. Only two join a III–V to a II–VI, and both came out about 0.2 eV too small. The other two, with silicon and copper chloride, came out 0.6 eV too small, and silicon-rich layers were left out of these rules after that was seen. Ten were measured on (001), where the offset depends on the interface's make-up, and all were calculated on (110). Barriers for electrons missed by 0.34 on average, their changes were no better than predicting none, and the gaps weren't scored.", "properties": {"barrier for holes": {"bar": "missed, with values 0.38 eV off on average against a bar of 0.34, though its error in a change is 0.17 where predicting no change has 0.49", "least_change_taken_as_resolved": "0.65 eV"}}, "failed": {"barrier for electrons": "an error in a change of 0.34 eV, against a bar of 0.17 and 0.33 for predicting no change"}}, "limits": "The atoms are at rest and the interfaces abrupt. Each layer is taken as coherent and uniform, whether or not it could be grown so. This method's gaps are mostly too small, by up to about 0.3 eV in cubic III–V compounds, 0.5 in cubic II–VI ones and 0.9 in ZnO, so it can close a narrow gap that is really open. Real interfaces between families mix and dope each other, which is left out. Against the centre of the top levels in cells of 256 atoms, in r²SCAN without spin–orbit coupling, an alloy's valence edge was mostly within 0.04 eV, but up to 0.12 too low in alloys of very unlike anions, whose highest, partly localised level lay up to 0.18 above it. The small cell also mixes the valleys, so the conduction edge can lie 0.3 eV or more above the cell's lowest level, and is then uncertain by about 0.1. The check against measurements was made without the lower weight of high levels or the parents' splitting of the valleys, so it doesn't test those steps.", "definition": "A barrier is the step in energy that a carrier meets in passing from the first layer into the second, as the mean of the superlattice's two interfaces. For electrons it is the second layer's conduction edge less the first's, and for holes the first layer's valence edge less the second's.", "barriers_eV": {"HSE06": {"electrons": 0.155, "holes": -0.543}, "HSE06 with spin–orbit coupling": {"electrons": 0.155, "holes": -0.502}}, "alignment_as_calculated": "of type II, with electrons in the first layer and holes in the second, whose edges lie 1.52 eV apart, though its smaller barrier is near enough to zero for the method's error to change the type", "first_layer": {"material": "ZnSe0.8125Te0.1875", "cell": "one special quasirandom structure of 32 atoms", "unstrained_a_by_Vegards_law_A": 5.73, "mean_strain_in_plane_percent": -1.4, "strain_along_growth_axis_percent": 1.11, "mean_tensile_stress_in_plane_GPa": -1.7, "mean_bond_lengths_A": {"Zn–Se": 2.443, "Zn–Te": 2.58}, "band_gap_eV": {"HSE06": 2.167, "HSE06 with spin–orbit coupling": 2.02}, "HSE06_valleys_above_conduction_edge_eV": {"Γ": [0.0], "L": [1.18, 1.18, 0.97, 0.97], "X": [1.26, 1.26, 1.12], "Δ": [1.36, 1.36, 1.24]}, "splitting_of_top_two_valence_bands_from_its_parents_under_this_strain_eV": 0.094, "small_cells_own_highest_level_above_the_valence_edge_eV": 0.115, "structure_before_relaxing": {"cell_A": [[7.99, 0.0, 0.0], [0.0, 11.3, 0.0], [0.0, 0.0, 8.172]], "symbols": ["Zn", "Se", "Zn", "Se", "Zn", "Se", "Zn", "Se", "Zn", "Se", "Zn", "Se", "Zn", "Se", "Zn", "Te", "Zn", "Se", "Zn", "Se", "Zn", "Se", "Zn", "Te", "Zn", "Se", "Zn", "Se", "Zn", "Se", "Zn", "Te"], "positions_A": [[0.0, 0.0, 1.022], [0.0, 1.412, 3.065], [1.998, 2.825, 3.065], [1.998, 4.238, 1.022], [0.0, 0.0, 5.108], [0.0, 1.412, 7.151], [1.998, 2.825, 7.151], [1.998, 4.238, 5.108], [0.0, 5.65, 1.022], [0.0, 7.062, 3.065], [1.998, 8.475, 3.065], [1.998, 9.888, 1.022], [0.0, 5.65, 5.108], [0.0, 7.062, 7.151], [1.998, 8.475, 7.151], [1.998, 9.888, 5.108], [3.995, 0.0, 1.022], [3.995, 1.412, 3.065], [5.993, 2.825, 3.065], [5.993, 4.238, 1.022], [3.995, 0.0, 5.108], [3.995, 1.412, 7.151], [5.993, 2.825, 7.151], [5.993, 4.238, 5.108], [3.995, 5.65, 1.022], [3.995, 7.062, 3.065], [5.993, 8.475, 3.065], [5.993, 9.888, 1.022], [3.995, 5.65, 5.108], [3.995, 7.062, 7.151], [5.993, 8.475, 7.151], [5.993, 9.888, 5.108]]}, "structure_after_relaxing": {"cell_A": [[7.99, 0.0, 0.0], [0.0, 11.3, 0.0], [0.0, 0.0, 8.193]], "symbols": ["Zn", "Se", "Zn", "Se", "Zn", "Se", "Zn", "Se", "Zn", "Se", "Zn", "Se", "Zn", "Se", "Zn", "Te", "Zn", "Se", "Zn", "Se", "Zn", "Se", "Zn", "Te", "Zn", "Se", "Zn", "Se", "Zn", "Se", "Zn", "Te"], "positions_A": [[0.012, -0.017, 1.024], [0.021, 1.428, 3.017], [1.998, 2.868, 3.055], [1.998, 4.225, 1.024], [0.001, 0.185, 5.121], [0.021, 1.428, 7.225], [1.998, 2.868, 7.187], [1.998, 4.223, 5.121], [0.006, 5.614, 1.024], [0.013, 7.02, 3.026], [1.998, 8.428, 2.97], [1.998, 9.876, 1.024], [0.087, 5.733, 5.121], [0.013, 7.02, 7.215], [1.998, 8.428, 7.272], [1.998, 9.873, 5.121], [3.983, -0.017, 1.024], [3.974, 1.428, 3.017], [5.993, 2.781, 2.969], [5.993, 4.23, 1.024], [3.994, 0.185, 5.121], [3.974, 1.428, 7.225], [5.993, 2.781, 7.273], [5.993, 4.218, 5.121], [3.989, 5.614, 1.024], [3.982, 7.02, 3.026], [5.993, 8.412, 2.981], [5.993, 9.877, 1.024], [3.909, 5.733, 5.121], [3.982, 7.02, 7.215], [5.993, 8.412, 7.26], [5.993, 9.875, 5.121]]}}, "second_layer": {"material": "In0.0625Al0.4375Ga0.5P0.75Sb0.25", "cell": "one special quasirandom structure of 32 atoms", "unstrained_a_by_Vegards_law_A": 5.647, "mean_strain_in_plane_percent": 0.05, "strain_along_growth_axis_percent": 0.05, "mean_tensile_stress_in_plane_GPa": 0.5, "mean_bond_lengths_A": {"Al–P": 2.394, "Al–Sb": 2.6, "Ga–P": 2.391, "Ga–Sb": 2.587, "In–P": 2.531, "In–Sb": 2.713}, "band_gap_eV": {"HSE06": 1.778, "HSE06 with spin–orbit coupling": 1.673}, "HSE06_valleys_above_conduction_edge_eV": {"X": [0.0, 0.0, 0.0], "Δ": [0.04, 0.04, 0.04], "L": [0.38, 0.38, 0.38, 0.38], "Γ": [0.45]}, "splitting_of_top_two_valence_bands_from_its_parents_under_this_strain_eV": 0.004, "small_cells_own_highest_level_above_the_valence_edge_eV": 0.19, "structure_before_relaxing": {"cell_A": [[7.99, 0.0, 0.0], [0.0, 11.3, 0.0], [0.0, 0.0, 7.984]], "symbols": ["In", "P", "Al", "Sb", "Ga", "P", "Al", "P", "Ga", "P", "Ga", "P", "Ga", "P", "Al", "P", "Al", "P", "Ga", "Sb", "Al", "P", "Al", "P", "Al", "Sb", "Ga", "Sb", "Ga", "P", "Ga", "P"], "positions_A": [[0.0, 0.0, 0.998], [0.0, 1.412, 2.994], [1.998, 2.825, 2.994], [1.998, 4.238, 0.998], [0.0, 0.0, 4.99], [0.0, 1.412, 6.986], [1.998, 2.825, 6.986], [1.998, 4.238, 4.99], [0.0, 5.65, 0.998], [0.0, 7.062, 2.994], [1.998, 8.475, 2.994], [1.998, 9.888, 0.998], [0.0, 5.65, 4.99], [0.0, 7.062, 6.986], [1.998, 8.475, 6.986], [1.998, 9.888, 4.99], [3.995, 0.0, 0.998], [3.995, 1.412, 2.994], [5.993, 2.825, 2.994], [5.993, 4.238, 0.998], [3.995, 0.0, 4.99], [3.995, 1.412, 6.986], [5.993, 2.825, 6.986], [5.993, 4.238, 4.99], [3.995, 5.65, 0.998], [3.995, 7.062, 2.994], [5.993, 8.475, 2.994], [5.993, 9.888, 0.998], [3.995, 5.65, 4.99], [3.995, 7.062, 6.986], [5.993, 8.475, 6.986], [5.993, 9.888, 4.99]]}, "structure_after_relaxing": {"cell_A": [[7.99, 0.0, 0.0], [0.0, 11.3, 0.0], [0.0, 0.0, 7.99]], "symbols": ["In", "P", "Al", "Sb", "Ga", "P", "Al", "P", "Ga", "P", "Ga", "P", "Ga", "P", "Al", "P", "Al", "P", "Ga", "Sb", "Al", "P", "Al", "P", "Al", "Sb", "Ga", "Sb", "Ga", "P", "Ga", "P"], "positions_A": [[0.116, 0.158, 0.99], [0.006, 1.459, 3.173], [2.006, 2.758, 3.194], [1.971, 4.196, 0.994], [-0.001, -0.04, 5.013], [0.014, 1.45, 6.817], [1.987, 2.728, 6.821], [1.99, 4.228, 5.028], [0.003, 5.881, 1.011], [0.04, 7.103, 3.075], [1.901, 8.592, 3.036], [2.059, 9.839, 0.976], [0.022, 5.622, 5.011], [0.02, 7.095, 6.93], [1.994, 8.495, 6.937], [1.969, 9.922, 5.008], [3.854, 0.097, 1.01], [3.968, 1.37, 3.072], [5.97, 2.753, 3.151], [6.023, 4.198, 0.981], [3.984, -0.065, 4.995], [3.966, 1.361, 6.93], [5.993, 2.693, 6.837], [6.0, 4.218, 5.029], [3.997, 5.784, 0.799], [3.993, 7.07, 3.046], [6.135, 8.486, 3.183], [5.931, 9.835, 0.991], [3.982, 5.506, 5.092], [3.975, 7.101, 6.853], [6.0, 8.386, 6.83], [6.015, 9.921, 5.027]]}}, "superlattice_before_relaxing": {"cell_A": [[7.99, 0.0, 0.0], [0.0, 11.3, 0.0], [0.0, 0.0, 32.366]], "symbols": ["Zn", "Se", "Zn", "Se", "Zn", "Se", "Zn", "Se", "Zn", "Se", "Zn", "Se", "Zn", "Se", "Zn", "Te", "Zn", "Se", "Zn", "Se", "Zn", "Se", "Zn", "Te", "Zn", "Se", "Zn", "Se", "Zn", "Se", "Zn", "Te", "Zn", "Se", "Zn", "Se", "Zn", "Se", "Zn", "Se", "Zn", "Se", "Zn", "Se", "Zn", "Se", "Zn", "Te", "Zn", "Se", "Zn", "Se", "Zn", "Se", "Zn", "Te", "Zn", "Se", "Zn", "Se", "Zn", "Se", "Zn", "Te", "In", "P", "Al", "Sb", "Ga", "P", "Al", "P", "Ga", "P", "Ga", "P", "Ga", "P", "Al", "P", "Al", "P", "Ga", "Sb", "Al", "P", "Al", "P", "Al", "Sb", "Ga", "Sb", "Ga", "P", "Ga", "P", "In", "P", "Al", "Sb", "Ga", "P", "Al", "P", "Ga", "P", "Ga", "P", "Ga", "P", "Al", "P", "Al", "P", "Ga", "Sb", "Al", "P", "Al", "P", "Al", "Sb", "Ga", "Sb", "Ga", "P", "Ga", "P"], "positions_A": [[0.012, 11.283, 1.024], [0.021, 1.428, 3.017], [1.998, 2.868, 3.055], [1.998, 4.225, 1.024], [0.001, 0.185, 5.121], [0.021, 1.428, 7.225], [1.998, 2.868, 7.187], [1.998, 4.223, 5.121], [0.006, 5.614, 1.024], [0.013, 7.02, 3.026], [1.998, 8.428, 2.97], [1.998, 9.876, 1.024], [0.087, 5.733, 5.121], [0.013, 7.02, 7.215], [1.998, 8.428, 7.272], [1.998, 9.873, 5.121], [3.983, 11.283, 1.024], [3.974, 1.428, 3.017], [5.993, 2.781, 2.969], [5.993, 4.23, 1.024], [3.994, 0.185, 5.121], [3.974, 1.428, 7.225], [5.993, 2.781, 7.273], [5.993, 4.218, 5.121], [3.989, 5.614, 1.024], [3.982, 7.02, 3.026], [5.993, 8.412, 2.981], [5.993, 9.877, 1.024], [3.909, 5.733, 5.121], [3.982, 7.02, 7.215], [5.993, 8.412, 7.26], [5.993, 9.875, 5.121], [0.012, 11.283, 9.217], [0.021, 1.428, 11.21], [1.998, 2.868, 11.248], [1.998, 4.225, 9.217], [0.001, 0.185, 13.314], [0.021, 1.428, 15.418], [1.998, 2.868, 15.38], [1.998, 4.223, 13.314], [0.006, 5.614, 9.217], [0.013, 7.02, 11.219], [1.998, 8.428, 11.163], [1.998, 9.876, 9.217], [0.087, 5.733, 13.314], [0.013, 7.02, 15.409], [1.998, 8.428, 15.465], [1.998, 9.873, 13.314], [3.983, 11.283, 9.217], [3.974, 1.428, 11.21], [5.993, 2.781, 11.162], [5.993, 4.23, 9.217], [3.994, 0.185, 13.314], [3.974, 1.428, 15.418], [5.993, 2.781, 15.466], [5.993, 4.218, 13.314], [3.989, 5.614, 9.217], [3.982, 7.02, 11.22], [5.993, 8.412, 11.174], [5.993, 9.877, 9.217], [3.909, 5.733, 13.314], [3.982, 7.02, 15.409], [5.993, 8.412, 15.454], [5.993, 9.875, 13.314], [0.116, 0.158, 17.377], [0.006, 1.459, 19.559], [2.006, 2.758, 19.58], [1.971, 4.196, 17.38], [7.99, 11.26, 21.4], [0.014, 1.45, 23.204], [1.987, 2.728, 23.207], [1.99, 4.228, 21.414], [0.003, 5.881, 17.398], [0.04, 7.103, 19.461], [1.901, 8.592, 19.422], [2.059, 9.839, 17.362], [0.022, 5.622, 21.397], [0.02, 7.095, 23.317], [1.994, 8.495, 23.324], [1.969, 9.922, 21.395], [3.854, 0.097, 17.396], [3.968, 1.37, 19.459], [5.97, 2.753, 19.538], [6.023, 4.198, 17.368], [3.984, 11.235, 21.382], [3.966, 1.361, 23.317], [5.993, 2.693, 23.223], [6.0, 4.218, 21.415], [3.997, 5.784, 17.185], [3.993, 7.07, 19.432], [6.135, 8.486, 19.569], [5.931, 9.835, 17.378], [3.982, 5.506, 21.478], [3.975, 7.101, 23.24], [6.0, 8.386, 23.217], [6.015, 9.921, 21.413], [0.116, 0.158, 25.367], [0.006, 1.459, 27.549], [2.006, 2.758, 27.57], [1.971, 4.196, 25.37], [7.99, 11.26, 29.39], [0.014, 1.45, 31.194], [1.987, 2.728, 31.197], [1.99, 4.228, 29.404], [0.003, 5.881, 25.388], [0.04, 7.103, 27.451], [1.901, 8.592, 27.412], [2.059, 9.839, 25.352], [0.022, 5.622, 29.387], [0.02, 7.095, 31.307], [1.994, 8.495, 31.314], [1.969, 9.922, 29.385], [3.854, 0.097, 25.386], [3.968, 1.37, 27.449], [5.97, 2.753, 27.528], [6.023, 4.198, 25.358], [3.984, 11.235, 29.372], [3.966, 1.361, 31.307], [5.993, 2.693, 31.213], [6.0, 4.218, 29.405], [3.997, 5.784, 25.175], [3.993, 7.07, 27.422], [6.135, 8.486, 27.559], [5.931, 9.835, 25.368], [3.982, 5.506, 29.468], [3.975, 7.101, 31.23], [6.0, 8.386, 31.207], [6.015, 9.921, 29.403]]}, "superlattice_after_relaxing": {"cell_A": [[7.99, 0.0, 0.0], [0.0, 11.3, 0.0], [0.0, 0.0, 32.366]], "symbols": ["Zn", "Se", "Zn", "Se", "Zn", "Se", "Zn", "Se", "Zn", "Se", "Zn", "Se", "Zn", "Se", "Zn", "Te", "Zn", "Se", "Zn", "Se", "Zn", "Se", "Zn", "Te", "Zn", "Se", "Zn", "Se", "Zn", "Se", "Zn", "Te", "Zn", "Se", "Zn", "Se", "Zn", "Se", "Zn", "Se", "Zn", "Se", "Zn", "Se", "Zn", "Se", "Zn", "Te", "Zn", "Se", "Zn", "Se", "Zn", "Se", "Zn", "Te", "Zn", "Se", "Zn", "Se", "Zn", "Se", "Zn", "Te", "In", "P", "Al", "Sb", "Ga", "P", "Al", "P", "Ga", "P", "Ga", "P", "Ga", "P", "Al", "P", "Al", "P", "Ga", "Sb", "Al", "P", "Al", "P", "Al", "Sb", "Ga", "Sb", "Ga", "P", "Ga", "P", "In", "P", "Al", "Sb", "Ga", "P", "Al", "P", "Ga", "P", "Ga", "P", "Ga", "P", "Al", "P", "Al", "P", "Ga", "Sb", "Al", "P", "Al", "P", "Al", "Sb", "Ga", "Sb", "Ga", "P", "Ga", "P"], "positions_A": [[-0.004, 11.305, 0.879], [0.027, 1.367, 2.944], [2.006, 2.808, 2.989], [2.006, 4.203, 0.964], [0.001, 0.123, 5.036], [0.019, 1.369, 7.129], [1.999, 2.801, 7.085], [1.998, 4.169, 5.039], [0.009, 5.689, 0.798], [0.02, 6.946, 2.924], [1.999, 8.367, 2.855], [2.006, 9.826, 0.882], [0.085, 5.681, 5.034], [0.012, 6.96, 7.14], [1.992, 8.381, 7.188], [1.997, 9.81, 5.017], [4.009, 11.33, 0.823], [3.977, 1.359, 2.923], [5.995, 2.721, 2.869], [5.994, 4.206, 0.915], [3.996, 0.121, 5.033], [3.973, 1.358, 7.147], [5.988, 2.721, 7.179], [5.993, 4.159, 5.024], [3.996, 5.701, 0.859], [3.98, 6.954, 2.964], [5.996, 8.334, 2.893], [5.992, 9.821, 0.948], [3.911, 5.675, 5.051], [3.978, 6.971, 7.129], [5.993, 8.354, 7.159], [5.996, 9.813, 5.02], [0.01, 11.225, 9.112], [0.008, 1.373, 11.093], [1.992, 2.797, 11.129], [1.992, 4.16, 9.111], [0.01, 0.066, 13.144], [0.041, 1.407, 15.165], [1.975, 2.876, 15.225], [1.998, 4.183, 13.16], [0.003, 5.555, 9.153], [0.002, 6.946, 11.174], [1.982, 8.359, 11.11], [1.992, 9.812, 9.156], [0.087, 5.678, 13.308], [0.071, 7.022, 15.424], [1.991, 8.577, 15.642], [1.991, 9.765, 13.297], [3.977, 11.228, 9.16], [3.97, 1.359, 11.172], [5.979, 2.739, 11.084], [5.986, 4.169, 9.126], [3.972, 0.08, 13.275], [3.928, 1.346, 15.412], [5.992, 2.701, 15.388], [5.977, 4.174, 13.247], [3.98, 5.55, 9.112], [3.978, 6.968, 11.101], [5.992, 8.35, 11.055], [5.99, 9.822, 9.111], [3.896, 5.684, 13.18], [3.932, 7.04, 15.251], [6.018, 8.351, 15.349], [5.986, 9.793, 13.194], [0.096, 0.163, 17.517], [0.001, 1.531, 19.653], [2.011, 2.811, 19.655], [1.972, 4.184, 17.417], [7.991, 11.322, 21.494], [0.015, 1.512, 23.301], [1.99, 2.792, 23.3], [1.991, 4.285, 21.493], [0.011, 5.818, 17.628], [0.033, 7.176, 19.579], [1.905, 8.649, 19.562], [2.059, 9.916, 17.551], [0.022, 5.68, 21.495], [0.024, 7.156, 23.397], [1.999, 8.549, 23.422], [1.974, 9.983, 21.515], [3.863, 0.102, 17.581], [3.977, 1.435, 19.576], [5.967, 2.822, 19.647], [6.023, 4.196, 17.445], [3.988, 11.292, 21.486], [3.969, 1.427, 23.402], [5.994, 2.755, 23.322], [6.001, 4.282, 21.519], [3.991, 5.745, 17.284], [3.995, 7.126, 19.484], [6.126, 8.569, 19.633], [5.921, 9.857, 17.4], [3.984, 5.568, 21.55], [3.977, 7.155, 23.322], [6.002, 8.442, 23.301], [6.015, 9.978, 21.501], [0.112, 0.208, 25.463], [0.015, 1.516, 27.647], [2.013, 2.818, 27.684], [1.974, 4.256, 25.473], [7.996, 11.356, 29.518], [0.001, 1.452, 31.421], [1.99, 2.753, 31.368], [1.982, 4.261, 29.552], [0.002, 5.936, 25.449], [0.044, 7.164, 27.492], [1.904, 8.66, 27.473], [2.065, 9.902, 25.427], [0.018, 5.674, 29.4], [0.006, 7.103, 31.302], [1.999, 8.43, 31.236], [1.975, 9.993, 29.435], [3.857, 0.159, 25.456], [3.97, 1.432, 27.502], [5.975, 2.799, 27.624], [6.023, 4.254, 25.457], [3.992, 11.318, 29.424], [4.003, 1.455, 31.327], [6.011, 2.766, 31.32], [6.017, 4.264, 29.493], [4.001, 5.843, 25.264], [3.986, 7.116, 27.524], [6.132, 8.537, 27.661], [5.925, 9.885, 25.462], [3.992, 5.546, 29.579], [3.995, 7.104, 31.369], [5.996, 8.414, 31.262], [6.02, 9.996, 29.503]]}, "run_times": ["HSE06 levels of the 32-atom cell in our DFT code (32 atoms): 15 s on 16 vCPUs (Intel Xeon)."]}